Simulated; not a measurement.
{"formula": "Sc4Pd2AuGa", "space_group": "R-3m", "property": "optical response and colour of a metal", "method": {"name": "r²SCAN", "program": "dft", "known_error": "In our tests on 21 metals, its reflectance near 633 nm missed the measured one by 4 percentage points in the median, but by 19 to 28 in copper, TiN and AuAl₂, and in an earlier test by 38 in VN."}, "notes": ["The spectrum is that of independent particles, without local fields or spin–orbit coupling. The free electrons' damping isn't calculated, but taken as 0.1 eV. The transitions between bands are smeared by 0.1 eV, and their lifetimes, which would smooth peaks and dips, are left out.", "A reflectance is a flat surface's at normal incidence, and the colour is that of its mirror reflection in daylight. They and ε are means over polarisations. The film is free-standing and has that mean ε, and the sunlight is AM1.5G. The sphere is far smaller than the wavelength, and a value for a range is a mean over photon energy. The dip is the lowest clear local minimum from 390 to 750 nm, and its place is only rough.", "The lowest plasmon is taken as the first energy at which ε₁ rises through zero with an ε₂ under 2, or under 5 if that zero is sharp. The strongest peak of energy loss can lie far higher. Over 8 eV ε₁ often grazes zero, so the plasmon can be many eV wide, and another zero could have counted. Its energy hasn't been tested against measurement."], "structure": {"cell": {"a": 4.703, "c": 23.224}, "sites": [["Sc", "6c", 0, 0, 0.1239], ["Sc", "6c", 0, 0, 0.3751], ["Pd", "6c", 0, 0, 0.2437], ["Au", "3a", 0, 0, 0], ["Ga", "3b", 0, 0, 0.5]], "relaxed_in": "r²SCAN", "starting_structure": "a calculated one from the Alexandria database"}, "values": {"unscreened_plasma_energy_of_free_electrons_eV": 4.74, "least_unscreened_plasma_energy_over_polarisations_eV": 4.3, "polarisation_of_plasmon_and_onset": "across c", "lowest_plasmon_eV": 12.48, "interband_onset_eV": null, "reflectance_percent": {"450 nm": 30, "550 nm": 37, "633 nm": 44, "650 nm": 45}, "permittivity_at_633_nm": {"ε1": -1.6, "ε2": 8.1}, "dip_in_reflectance": {"wavelength_nm": 420, "reflectance_percent": 29}, "interband_ε2": {"0.5 eV": 86, "0.75 eV": 36, "1 eV": 16, "1.25 eV": 9.7, "1.5 eV": 7.5, "2 eV": 7.7, "3 eV": 6.7, "5 eV": 12}, "plasmonic_quality_−ε1/ε2_at_633_nm": 0.2, "colour_CIELAB": {"L*": 67, "a*": 4, "b*": 9, "C*": 10}, "sunlight_absorbed_by_an_opaque_piece_percent": 43, "daylight_through_a_10_nm_film_percent": 49, "width_of_hyperbolic_range_eV": 0.0, "absorption_of_a_small_sphere_in_water_um2_per_um3": {"400 to 700 nm": 24, "700 to 1350 nm": 9.6}, "mean_interband_ε2_from_800_to_2500_nm": 26}, "ground_state": {"method": "r²SCAN", "program": "dft", "energy_above_hull_meV_per_atom": 5, "magnetic_order": "none"}, "notes_on_the_results": {"notes": ["The free electrons' plasma energy is 4.74 eV (4.9 across c and 4.3 along c). The plasmon is given for light polarised across c, where the crystal conducts best. That polarisation's ε₁ first rises through zero at 2.26 eV, but with an ε₂ of 6.9 that is too damped to count as a plasmon. The lowest zero that is sharp, or has little loss, is the plasmon at 12.48 eV.", "Up to 8 eV, the mean ε₂ of the transitions between bands has a local peak of 12 at 4.4 eV. For light polarised across c, the ε₂ of the transitions between bands is already over 1 at 0.3 eV, the lowest energy that is looked at, so no onset is given. A clear window, in which it stays under 1 just above the plasmon, is looked for only where the plasmon lies under 5 eV.", "Between 0.5 and 5 eV, a small sphere of it in water absorbs with its most prominent peak at 2.22 eV, where its cross-section for each volume is 26 μm² per μm³ and ε is −0.29 + 7.0i for the polarisation that absorbs most. By 5 eV that cross-section has risen further, to 43. The sphere's plasmon needs ε₁ near −3.5 and a small ε₂.", "From 2.13 eV to 2.26 eV, ε₁ is negative for one polarisation and positive for another, and that is the widest of several such stretches. But to count as hyperbolic it has to be larger in size than ε₂ in both, and no such range is 0.05 eV wide. Within that stretch it comes nearest at 2.20 eV, where ε is −0.43 + 7.1i across c and 0.50 + 8.3i along c."]}, "run_times": {"this_property": ["r²SCAN single point with independent-particle optics (8 atoms, 500 k-points, 131 bands, k·p interpolation between the k-points): 83 s on 4 vCPUs (AMD EPYC)."]}}